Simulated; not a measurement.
{"formula": "ZnC2O4·2H2O", "space_group": "C2/c", "property": "effective masses", "method": {"name": "r²SCAN+rVV10 without spin–orbit coupling or phonons, as the bare bands' conductivity masses, averaged over each edge's carriers at 300 K", "program": "The DFT code and BoltzTraP2 26.3.1", "known_error": "In our tests against HSE06 with spin–orbit coupling, r²SCAN's mean masses were 8% off for the electrons of 12 semiconductors and 13% off for the holes of nine, which were mostly too light."}, "notes": ["A carrier's mass is the harmonic mean over directions.", "The distance to the next band is the least at one k-point, among the states within 0.1 eV of the edge.", "Values are capped at 50 mₑ. A heavier mass is only rough, and the interpolation's noise can make it far too light.", "Coordinates of k are in the reciprocal axes of the conventional cell.", "The remaining notes are on the crystal's structure and ground state.", "The gap in r²SCAN+rVV10 is typically 20 to 30% too narrow, by our tests."], "caution": "The crystal's structure or ground state is in some doubt; see the notes after the results.", "structure": {"cell": {"a": 11.032, "b": 5.413, "c": 9.4, "beta": 124.39}, "sites": [["Zn", "4e", 0, 0.0595, 0.25], ["H", "8f", 0.1687, 0.1533, 0.1446], ["H", "8f", 0.2309, 0.378, 0.6525], ["C", "8f", 0.0511, 0.4388, 0.8502], ["O", "8f", 0.0886, 0.2325, 0.9233], ["O", "8f", 0.0884, 0.3548, 0.4242], ["O", "8f", 0.1854, 0.052, 0.2404]], "relaxed_in": "r²SCAN+rVV10", "starting_structure": "a measured one from the Crystallography Open Database"}, "values": {"electron_mass_mₑ": 2.7, "electron_masses_by_direction_mₑ": {"along b": 2.0, "at 11° from [101]": 2.7, "along [10−1]": 3.9}, "electron_density_of_states_mass_mₑ": 2.6, "effective_density_of_conduction_states_at_300_K_per_cm3": 1e+20, "conduction_bottom_at": "Γ", "distance_to_the_next_conduction_band_eV": 0.18, "hole_mass_mₑ": 1.8, "hole_masses_by_direction_mₑ": {"along b": 0.6, "at 7° from the normal to the ab plane": 41, "at 7° from a": "over 50"}, "hole_density_of_states_mass_mₑ": 9.6, "effective_density_of_valence_states_at_300_K_per_cm3": 7.5e+20, "valence_top_at": "zone-boundary point k = (1, 0, 0)", "distance_to_the_next_valence_band_eV": 0.0}, "ground_state": {"method": "r²SCAN+rVV10", "program": "dft", "energy_above_hull_meV_per_atom": 36, "magnetic_order": "none"}, "notes_on_the_results": {"notes": ["Holes, whose edge lies at the zone-boundary point k = (1, 0, 0): 0.60 mₑ along b, 41.4 at 7° from the normal to the ab plane and 190 at 7° from a, with a harmonic mean of 1.77. Their density-of-states mass, with all bands and valleys, is 9.59 mₑ. At the edge's own wavevector, the next band lies 0.04 eV lower. Among the states within 0.1 eV of the edge, that vertical distance falls to zero.", "The remaining notes are on the crystal's structure and ground state.", "Its volume ends 7% smaller and its cell's a ends 6% shorter than in the measured structure from which it began. The calculation leaves out thermal and zero-point expansion."]}, "run_times": {"this_property": ["r²SCAN+rVV10 single point with band energies, 5 runs (26 atoms, 48 k-points): from 10 s (bands at 72 k-points) to 15 s (bands at 291 k-points) on 16 vCPUs (AMD EPYC), summing to 63 s.", "r²SCAN+rVV10 single point with band energies (26 atoms, 48 k-points, bands at 1 k-point): 14 s on 4 vCPUs (AMD EPYC).", "BoltzTraP2, band interpolation and Boltzmann transport (26 atoms, 6 bands, 578 irreducible k-points): 9 s on 4 vCPUs (AMD EPYC).", "Together these used 18 vCPU-minutes."]}}